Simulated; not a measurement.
{"formula": "KCaBr3", "space_group": "Cmcm", "property": "band gap", "method": {"name": "HSE06, without phonons or spin–orbit coupling, but for the values that name the coupling", "program": "dft"}, "notes": ["The change that spin–orbit coupling makes to the gap is from HSE06 made self-consistent with it."], "caution": "The crystal's structure or ground state is in some doubt; see the notes after the results.", "values": {"band_gap_eV": 5.79, "gap_type": "direct", "valence_top_at": "Γ", "conduction_bottom_at": "Γ", "least_direct_gap_eV": 5.79, "band_gap_with_spin_orbit_eV": 5.66, "least_direct_gap_with_spin_orbit_eV": 5.66}, "structure": {"cell": {"a": 4.228, "b": 13.884, "c": 10.694}, "sites": [["K", "4c", 0, 0.252, 0.25], ["Ca", "4a", 0, 0, 0], ["Br", "4c", 0, 0.9287, 0.25], ["Br", "8f", 0, 0.3633, 0.5564]], "relaxed_in": "r²SCAN+rVV10", "starting_structure": "a calculated one from the Materials Project"}, "ground_state": {"method": "r²SCAN+rVV10", "program": "dft", "energy_above_hull_meV_per_atom": 0, "band_gap_eV": 5.03, "magnetic_order": "none"}, "notes_on_the_results": {"notes": ["The remaining notes are on the crystal's structure and ground state.", "Only estimates put some other structures of this formula higher, so one may still be lower. They rest partly on a stored DFT result in the DFT code's r²SCAN, shifted by a fit to the scale of the DFT code's r²SCAN+rVV10, and partly on a structure that a learned potential relaxed, and DFT didn't."], "on_the_method": {"known_error": "In our tests on ten ionic halides to which it gave 4 to 6 eV, HSE06 was 1.1 to 2.6 eV narrower than the measured band gap."}}, "run_times": {"this_property": ["HSE06 single point with band energies, 2 runs (10 atoms, bands at 3 k-points): 8 s (12 k-points) and 9 s (24 k-points) on 16 vCPUs (AMD EPYC).", "r²SCAN+SOC single point with band energies (10 atoms, 24 k-points, with a search for the band edges over many further k-points): 12 s on 16 vCPUs (Intel Xeon).", "HSE06+SOC single point (10 atoms, 12 k-points): 44 s on 16 vCPUs (Intel Xeon).", "r²SCAN single point, 2 runs (10 atoms): 11 s (48 k-points) and 24 s (144 k-points) on 4 vCPUs (Intel Xeon).", "r²SCAN single point with band energies, 2 runs (10 atoms, 48 k-points): 14 s (bands at 8 k-points) and 25 s (bands at 52 k-points) on 4 vCPUs (Intel Xeon).", "Together these used 24 vCPU-minutes."]}}